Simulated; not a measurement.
{"formula": "ZnC6H2O4N2·2H2O", "space_group": "P-1", "property": "spin–orbit splittings at the band edges", "method": {"name": "r²SCAN with spin–orbit coupling", "program": "dft", "known_error": "In our tests on 11 semiconductors with no atom heavier than tellurium, r²SCAN's split-off energies were typically 5% under the measured ones (in Carrier and Wei, arXiv:cond-mat/0403409), while its gaps are usually too narrow, and its spin splittings have had only one test against measurement (Sakano et al., arXiv:1205.3005)."}, "notes": ["The bands, and so the gap, were made self-consistent with spin–orbit coupling, with no atom moved.", "The crystal has an inversion, which with time reversal keeps every level twofold, so no band's spins are split.", "Coordinates of k are in the reciprocal axes of the conventional cell.", "The remaining notes are on the crystal's structure and ground state.", "The gap in r²SCAN+rVV10 is typically 20 to 30% too narrow, by our tests."], "values": {"r²SCAN_gap_without_the_coupling_eV": 2.3, "r²SCAN_gap_with_the_coupling_eV": 2.3, "valence_top_at": "Γ", "conduction_bottom_at": "near k = (0.5, −0.5, 0)", "valence_spin_splitting_meV": 0, "valence_spin_splitting_coefficient_α_eV_Å": 0, "conduction_spin_splitting_meV": 0, "conduction_spin_splitting_coefficient_α_eV_Å": 0}, "structure": {"cell": {"a": 4.973, "b": 6.392, "c": 7.007, "alpha": 100.38, "beta": 102.99, "gamma": 112.57}, "sites": [["Zn", "1a", 0, 0, 0], ["C", "2i", 0.0938, 0.8758, 0.3796], ["C", "2i", 0.1058, 0.8575, 0.576], ["C", "2i", 0.2151, 0.7454, 0.247], ["O", "2i", 0.1916, 0.7724, 0.0697], ["O", "2i", 0.3351, 0.6288, 0.3233], ["O", "2i", 0.4365, 0.287, 0.1323], ["N", "2i", 0.0132, 0.9832, 0.695], ["H", "2i", 0.1978, 0.7459, 0.6371], ["H", "2i", 0.4274, 0.436, 0.1912], ["H", "2i", 0.4182, 0.6934, 0.9452]], "relaxed_in": "r²SCAN+rVV10", "starting_structure": "a measured one from the Crystallography Open Database"}, "ground_state": {"method": "r²SCAN+rVV10", "program": "dft", "energy_above_hull_meV_per_atom": 150, "magnetic_order": "none"}, "notes_on_the_results": {"notes": ["Without the coupling, neither edge is a threefold level that lies clear of the other bands, so no split-off energy is given.", "The remaining notes are on the crystal's structure and ground state.", "Its volume ends 6% smaller than in the measured structure from which it began. The calculation leaves out thermal and zero-point expansion."]}, "run_times": {"this_property": ["r²SCAN single point (21 atoms, 60 k-points): 9 s on 4 vCPUs (AMD EPYC).", "r²SCAN single point (21 atoms, 240 k-points): 13 s on 16 vCPUs (AMD EPYC).", "r²SCAN single point with band energies, 3 runs (21 atoms, 60 k-points): from 6 s (bands at 30 k-points) to 10 s (bands at 212 k-points) on 16 vCPUs (AMD EPYC), summing to 23 s.", "r²SCAN+SOC single point with band energies (21 atoms, 60 k-points, with a search for the band edges over many further k-points): 16 s on 16 vCPUs (AMD EPYC).", "Together these used 14 vCPU-minutes."]}}